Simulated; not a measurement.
{"formula": "Cd3GeCl8", "space_group": "R-3m", "property": "effective masses", "method": {"name": "r²SCAN+rVV10 without spin–orbit coupling or phonons, as the bare bands' conductivity masses, averaged over each edge's carriers at 300 K", "program": "The DFT code and BoltzTraP2 26.3.1", "known_error": "In our tests against HSE06 with spin–orbit coupling, r²SCAN's mean masses were 8% off for the electrons of 12 semiconductors and 13% off for the holes of nine, which were mostly too light."}, "notes": ["A carrier's mass is the harmonic mean over directions.", "The distance to the next band is the least at one k-point, among the states within 0.1 eV of the edge.", "Coordinates of k are in the reciprocal axes of the conventional cell.", "The remaining notes are on the crystal's structure and ground state.", "The gap of a halide in r²SCAN+rVV10 is typically 25 to 35% too narrow, by our tests."], "structure": {"cell": {"a": 7.699, "c": 17.469}, "sites": [["Cd", "9d", 0.5, 0, 0.5], ["Ge", "3b", 0, 0, 0.5], ["Cl", "6c", 0, 0, 0.2485], ["Cl", "18h", 0.1644, 0.8356, 0.0839]], "relaxed_in": "r²SCAN+rVV10", "starting_structure": "a calculated one from the Alexandria database"}, "values": {"electron_mass_mₑ": 0.45, "electron_masses_by_direction_mₑ": {"in the ab plane": 0.42, "along c": 0.51}, "electron_density_of_states_mass_mₑ": 0.44, "effective_density_of_conduction_states_at_300_K_per_cm3": 7.3e+18, "conduction_bottom_at": "Γ", "distance_to_the_next_conduction_band_eV": 0.61, "hole_mass_mₑ": 2.8, "hole_masses_by_direction_mₑ": {"in the ab plane": 2.7, "along c": 3.3}, "hole_density_of_states_mass_mₑ": 9.3, "effective_density_of_valence_states_at_300_K_per_cm3": 7.1e+20, "valence_top_at": "near k = (0.26, 0.48, 0.44)", "distance_to_the_next_valence_band_eV": 1.1}, "ground_state": {"method": "r²SCAN+rVV10", "program": "dft", "energy_above_hull_meV_per_atom": 27, "magnetic_order": "none"}, "run_times": {"this_property": ["r²SCAN+rVV10 single point with band energies, 3 runs (12 atoms, 50 k-points): from 15 s (bands at 1 k-point) to 22 s (bands at 29 k-points) on 4 vCPUs (Intel Xeon), summing to 54 s.", "r²SCAN+rVV10 single point with band energies, 3 runs (12 atoms, 50 k-points): from 15 s (bands at 191 k-points) to 26 s (bands at 320 k-points) on 16 vCPUs (Intel Xeon), summing to 64 s.", "BoltzTraP2, band interpolation and Boltzmann transport (12 atoms, 2 bands, 211 irreducible k-points): 3 s on 4 vCPUs (AMD EPYC).", "Together these used 21 vCPU-minutes."]}}